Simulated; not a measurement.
{"formula": "Ba2WO3F4", "space_group": "Cc", "property": "surface energy and band edges", "of": {"face": "(1 1 -1)", "terminations": ["F, with F (out of BaF) at 0.33 Å, WO (out of WOF) at 0.81 Å and O at 1.32 Å beneath it as cut", "F (out of WOF), with Ba (out of BaF) at 0.47 Å and F at 1.74 Å beneath it as cut"]}, "method": {"name": "r²SCAN on a slab", "program": "dft"}, "notes": ["The cut isn't flat, but goes round some atoms.", "The cut breaks 14.5 Ba–F (2.69 to 3.01 Å), 7.3 Ba–O (2.83 to 3.07 Å) and 1.8 W–O (1.95 Å) bonds per nm², for the two new faces together.", "The slab's two sides differ, so its energy and stress are their means, and any pair of numbers is in the order of the terminations.", "The slab is bare and stoichiometric. A learned potential (PET-OMat) chose its cut.", "The values leave out spin–orbit coupling.", "The remaining notes are on the crystal's structure and ground state.", "In a wide-gap oxide of Ti, V, Nb, Ta, Mo or W, the gap in r²SCAN is typically 0 to 15% below the measured edge of absorption, by our tests.", "With spin–orbit coupling a gap in r²SCAN is usually too narrow, so it needn't be nearer the real one than the gap without."], "caution": "Some of these results are doubtful; see the notes after them.", "structure": {"cell": {"a": 11.481, "b": 9.438, "c": 7.186, "beta": 126.06}, "sites": [["Ba", "4a", 0, 0.1181, 0], ["Ba", "4a", 0.2076, 0.3246, 0.6716], ["W", "4a", 0.3827, 0.031, 0.5483], ["O", "4a", 0.0583, 0.4077, 0.1783], ["O", "4a", 0.2833, 0.1835, 0.3929], ["O", "4a", 0.3674, 0.0607, 0.7919], ["F", "4a", 0.0022, 0.1507, 0.3785], ["F", "4a", 0.1886, 0.0834, 0.893], ["F", "4a", 0.32, 0.4628, 0.0567], ["F", "4a", 0.4619, 0.1664, 0.1905]], "relaxed_in": "r²SCAN", "starting_structure": "a calculated one from the Materials Project", "slab": {"atoms": 60, "thickness_A": 17.1, "surface_cell": {"a": 7.43, "b": 7.63, "gamma": 103.9}}}, "values": {"mean_surface_energy_J_per_m2": null, "ionisation_energy_eV": null, "electron_affinity_eV": null}, "ground_state": {"method": "r²SCAN", "program": "dft", "energy_above_hull_meV_per_atom": 0, "magnetic_order": "none"}, "notes_on_the_results": {"notes": ["As cut, the slab has an electric field inside, from a polar cut or from charge that passes between its sides, and it wasn't relaxed. Another termination of this face needn't have one. Such a field tilts a slab's levels, and makes its energy depend on its thickness. So its figures are unreliable, and none is given as a value."], "on_the_method": {"known_error": "None applies, since it gives no value."}}, "run_times": {"this_property": ["The learned potential PET-OMat, first guess at the structure, which DFT may not use (20 atoms): 11 s on 4 vCPUs (Intel Xeon).", "The learned potential PET-OMat, screening and relaxations of candidate slabs, 5 runs (at most 128 atoms): from 2.8 min (1 face) to 10 min (12 faces) on 16 vCPUs, summing to 29 min.", "r²SCAN relaxation in a fixed cell, 2 runs (6 k-points, cell with vacuum): 50 s (60 atoms, 7 steps) and 2.1 min (100 atoms, 9 steps) on 16 vCPUs (AMD EPYC).", "r²SCAN single point, 9 runs: from 26 s (60 atoms, 4 k-points, cell with vacuum) to 7.2 min (100 atoms, 48 k-points, cell with vacuum) on 16 vCPUs (AMD EPYC), summing to 15 min.", "r²SCAN single point, 5 runs (20 atoms): from 13 s to 31 s (both of those: 45 k-points) on 4 vCPUs, summing to 1.7 min.", "r²SCAN single point with band energies (100 atoms, 9 k-points, bands at 17 k-points, cell with vacuum): 3.0 min on 16 vCPUs (AMD EPYC).", "r²SCAN single point with band energies, 2 runs (20 atoms, bands at 1 k-point): 16 s (3×3×3 k-mesh) and 20 s (18 k-points) on 4 vCPUs (AMD EPYC).", "HSE06 single point with band energies (20 atoms, 18 k-points, bands at 2 k-points): 47 s on 16 vCPUs (AMD EPYC).", "HSE06 single point (60 atoms, 4 k-points, cell with vacuum): 28 min on 16 vCPUs (AMD EPYC).", "Together these used 21 vCPU-hours.", "These runs were for 5 cuts of its faces together."]}}